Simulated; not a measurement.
{"solid": "Pt3Si", "about": "A crystal that was tested as a rival to conductors in their atomic layer deposition. It may be unstable, or no solid at these temperatures. It was relaxed from 2 structures of databases, of which the lowest goes on, with no shaking. No other forms were searched, so this needn't be the lowest or the usual one.", "method": "Plane-wave PAW DFT, with no Hubbard U or spin–orbit coupling. rev-vdW-DF2 made the structures, and the other functionals are single points on those. Each energy had a search for lower electronic states, and is extrapolated to no smearing. optB88-vdW is close kin to rev-vdW-DF2, so their agreement shows little, and RPBE has no dispersion, which leaves layered and molecular crystals strained or unbound. Every functional's thermal terms come from rev-vdW-DF2's harmonic phonons (by phonopy), at a fixed volume, with no electronic, magnetic or configurational entropy. Melting, sublimation and other changes of phase are ignored.", "lab_check": "Against 26 measured enthalpies of formation of silicides and aluminides, the mean absolute error was 0.032 eV an atom (5.9% of the mean size) in rev-vdW-DF2, 0.046 (8.6%) in r²SCAN+rVV10, 0.049 (9.1%) in optB88-vdW and 0.026 (4.8%) in RPBE. In rev-vdW-DF2, 226 differences between them of over 0.1 eV an atom (0.29 on average) were 15% off, and 100% had the right sign. So rev-vdW-DF2 met our pass mark (0.07 eV an atom and 15%, with differences under 50% off and 85% right in sign). Other solids weren't checked.", "formation_in_eV_an_atom": {"from": "solid Pt and solid Si", "static_energy": {"rev-vdW-DF2": -0.495, "r²SCAN+rVV10": -0.526, "optB88-vdW": -0.464, "RPBE": -0.505}, "agreement_on_that": "The methods agree on the sign, and range over 0.06 eV an atom, or 12% of their mean.", "enthalpy_at_298_K": {"rev-vdW-DF2": -0.496, "r²SCAN+rVV10": -0.527, "optB88-vdW": -0.465, "RPBE": -0.506}, "free_energy_at_200_°C": {"rev-vdW-DF2": -0.499, "r²SCAN+rVV10": -0.53, "optB88-vdW": -0.469, "RPBE": -0.509}, "free_energy_at_300_°C": {"rev-vdW-DF2": -0.5, "r²SCAN+rVV10": -0.531, "optB88-vdW": -0.469, "RPBE": -0.51}, "free_energy_at_400_°C": {"rev-vdW-DF2": -0.501, "r²SCAN+rVV10": -0.532, "optB88-vdW": -0.47, "RPBE": -0.511}}, "in_rev-vdW-DF2": {"space_group": "C2/m (12)", "volume_in_Å³_an_atom": 15.03, "shortest_distances_in_Å": {"Pt–Pt": 2.786, "Pt–Si": 2.354, "Si–Si": 3.371}, "structure": {"cell": {"a_Å": 5.517, "b_Å": 5.517, "c_Å": 5.415, "alpha": 118.638, "beta": 118.638, "gamma": 91.039}, "fractional_positions": "Si 0.7148 0.7148 0.9262; Si 0.2852 0.2852 0.0738; Pt 0.7260 0.2740 0.5000; Pt 0.2740 0.7260 0.5000; Pt 0.8150 0.1850 0.0000; Pt 0.1850 0.8150 0.0000; Pt 0.7175 0.7175 0.3636; Pt 0.2825 0.2825 0.6364"}, "other_forms": [{"space_group": "Pnma (62)", "higher_by_eV_an_atom": 0.009}], "phonons": {"atoms_in_the_supercell": 48, "highest_in_cm⁻¹_with_no_LO–TO_splitting": 395, "zero_point_energy_in_eV_an_atom": 0.029, "entropy_at_298_K_in_J/K_a_mole_of_formula_units": 148.1}}, "run_times": ["rev-vdW-DF2 relaxation of a crystal, 2 runs (8 to 16 atoms): 17 to 19 s each on 16 vCPUs (AMD EPYC).", "rev-vdW-DF2 single point, with a search for lower electronic states, 2 runs (8 to 16 atoms): 24 to 34 s each on 16 vCPUs (AMD EPYC).", "r²SCAN+rVV10 single point, with a search for lower electronic states (8 atoms): 48 s on 16 vCPUs (AMD EPYC).", "optB88-vdW single point, with a search for lower electronic states (8 atoms): 31 s on 16 vCPUs (AMD EPYC).", "RPBE single point, with a search for lower electronic states (8 atoms): 40 s on 16 vCPUs (AMD EPYC).", "rev-vdW-DF2 forces for phonopy's finite displacements, in the DFT code (48 atoms): 452 s on 16 vCPUs (AMD EPYC)."]}